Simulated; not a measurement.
{"material": "amorphous Co₉₁Nb₇Zr₂", "nominal_atomic_percent": {"Co": 91.0, "Nb": 7.0, "Zr": 2.0}, "how_its_cells_were_made": "The learned potential PET-OMat-S 1.0 cooled 4 melts of about 100 atoms (starting temperature 1600 to 1700 K) at 13 to 120 K/ps, with its pressure corrected to DFT's, to 45% of their starting temperature, and then to 300 K in a few ps. VASP, in r²SCAN at one k-point, with collinear spin from a ferromagnetic start, then relaxed each glass's atoms and volume at 0 K. So fast a quench leaves more disorder than a real glass has, and the composition may really crystallise or unmix.", "cell": "Number 4 of 4. One cell's values scatter about the glass's.", "atoms_in_the_cell": {"Co": 91, "Nb": 7, "Zr": 2}, "structure": {"method": "A learned potential's quench, relaxed in r²SCAN by VASP.", "cubic_cell_side_angstrom": 10.514, "positions_angstrom": {"Co": [[0.21, 1.08, 4.46], [8.07, 8.28, 1.94], [3.54, 7.62, 1.21], [3.21, 2.41, 9.1], [6.04, 2.38, 8.89], [2.24, 2.21, 3.71], [9.48, 7.6, 10.49], [8.77, 5.43, 9.82], [9.76, 2.55, 6.55], [1.19, 6.8, 4.27], [1.93, 9.57, 1.48], [1.19, 3.38, 1.91], [0.11, 3.27, 4.24], [4.4, 4.44, 9.16], [6.57, 0.88, 0.33], [2.97, 1.63, 1.26], [3.57, 3.68, 2.42], [1.6, 5.59, 6.53], [6.18, 4.97, 7.56], [3.31, 0.69, 7.56], [0.08, 5.16, 2.85], [0.64, 5.55, 0.25], [9.83, 9.17, 8.44], [6.52, 8.94, 6.19], [1.04, 2.32, 10.19], [6.96, 6.74, 0.55], [4.24, 5.89, 3.32], [10.01, 9.42, 1.59], [8.64, 5.6, 7.49], [6.99, 10.38, 8.45], [8.09, 3.58, 8.39], [8.17, 4.48, 3.83], [6.83, 6.3, 3.09], [8.85, 0.21, 3.27], [0.64, 1.05, 2.03], [7.37, 1.82, 6.87], [1.58, 0.13, 5.96], [4.73, 0.52, 9.49], [7.09, 2.11, 2.53], [7.4, 6.51, 5.58], [5.16, 2.96, 0.69], [1.24, 8.18, 10.18], [3.48, 8.78, 9.76], [4.96, 9.74, 3.92], [5.14, 6.97, 6.89], [5.06, 6.78, 9.32], [8.33, 9.62, 10.34], [7.67, 3.99, 6.06], [4.79, 1.56, 2.97], [3.94, 3.54, 4.78], [5.38, 7.52, 4.63], [2.92, 7.23, 7.86], [5.52, 0.47, 6.69], [2.32, 5.73, 2.01], [2.04, 4.55, 8.61], [2.44, 0.29, 9.94], [4.86, 5.47, 1.04], [7.27, 4.5, 1.52], [0.22, 10.44, 10.2], [8.49, 2.2, 4.62], [6.74, 0.51, 4.58], [7.64, 8.66, 4.19], [1.05, 8.08, 6.27], [7.66, 2.85, 0.12], [9.23, 6.95, 3.77], [6.69, 10.2, 2.31], [3.87, 1.21, 5.21], [3.29, 6.61, 5.36], [8.91, 1.03, 1.06], [0.7, 7.4, 1.89], [3.79, 4.9, 6.93], [8.98, 6.0, 1.61], [6.12, 2.66, 4.91], [4.92, 9.04, 8.03], [3.04, 8.12, 3.39], [2.75, 4.01, 0.3], [6.52, 4.81, 9.82], [9.3, 2.91, 2.39], [0.92, 1.2, 8.07], [4.25, 10.09, 1.58], [9.81, 3.63, 0.3], [2.06, 4.64, 4.19], [5.72, 4.02, 3.06], [5.6, 5.11, 5.21], [5.49, 8.01, 2.35], [1.67, 9.4, 8.09], [9.28, 7.73, 6.1], [10.43, 3.85, 8.38], [4.77, 2.8, 6.99], [2.82, 6.25, 10.02], [2.62, 10.49, 3.53]], "Nb": [[9.0, 1.37, 8.97], [1.88, 2.9, 6.4], [10.01, 5.17, 5.59], [0.21, 6.67, 8.3], [0.4, 9.15, 3.94], [3.5, 9.1, 5.91], [5.91, 8.92, 0.01]], "Zr": [[9.0, 10.34, 6.2], [7.54, 7.63, 8.32]]}}, "density": {"method": "The volume that VASP's r²SCAN gave after the learned potential's quench.", "known_error": "Against 31 measured amorphous metals it was 3% high on average, and its root-mean-square error in a change was 9%.", "g_per_cm3": 8.85}}